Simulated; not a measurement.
{"formula": "ScPdZn", "space_group": "Cmcm", "property": "phonon-limited electrical resistivity", "method": {"name": "Harmonic phonons and their coupling to the electrons by linear response in r²SCAN, without spin–orbit coupling, and then the Boltzmann equation, whose result our own script scales to the converged plasma energy", "program": "dft", "known_error": "In our tests it gave 0.35 to 1.6 times the measured resistivities of 37 compounds, and typically 0.85 times."}, "notes": ["The mesh of phonons stands for a supercell 13 Å wide. The electrons' smearing of 0.4 eV, with which the phonons were calculated, can hide a weak charge-density wave. For the sums over the Fermi surface, the phonons and their coupling were interpolated onto a much denser mesh.", "The resistivity that is given without an axis is the inverse of the conductivity's mean over directions, the mean free path is a mean too, and the plasma energy a root mean square.", "In our tests on 20 superconductors, λ in r²SCAN was typically 1.5 times the value inferred from experiment."], "caution": "Some of these results are doubtful; see the notes after them.", "structure": {"cell": {"a": 4.286, "b": 9.104, "c": 5.243}, "sites": [["Sc", "4c", 0, 0.2929, 0.25], ["Pd", "4c", 0, 0.5961, 0.25], ["Zn", "4a", 0, 0, 0]], "relaxed_in": "r²SCAN", "starting_structure": "a calculated one from the Materials Project"}, "values": {"resistivity_300K_microohm_cm": 17, "resistivity_by_axis_300K_microohm_cm": {"a": 12, "b": 23, "c": 22}, "resistivity_rise_300K_percent_per_K": 0.36, "resistivity_77K_microohm_cm": 2.9, "resistivity_of_8nm_wire_along_best_of_three_axes_300K_microohm_cm": 23, "current_weighted_mean_free_path_300K_nm": 8.0, "drude_lifetime_300K_fs": 12, "electronic_thermal_conductivity_by_wiedemann_franz_300K_W_per_m_K": 42, "plasma_energy_eV": 4.9, "plasma_energy_by_axis_eV": {"a": 5.7, "b": 4.4, "c": 4.4}, "root_mean_square_fermi_speed_1e6_m_per_s": 0.55, "states_of_both_spins_at_fermi_level_per_eV_per_atom": 0.51, "electron_phonon_coupling_lambda": 0.35, "transport_electron_phonon_coupling": 0.35, "phonon_energy_below_which_half_of_the_transport_coupling_lies_meV": 14, "phonon_energy_below_which_half_of_the_resistivity_at_77K_lies_meV": 12}, "ground_state": {"method": "r²SCAN", "program": "dft", "energy_above_hull_meV_per_atom": 0, "magnetic_order": "none"}, "notes_on_the_results": {"notes": ["In μΩ cm, the resistivity is 1207 times the transport coupling, λ_tr, over the square of the plasma energy in eV, times 0.96 for how fully 300 K excites the phonons, and times 1.00 for the rest: the current favours the states that scatter least, and the bands change within kT of the Fermi level. The rise with temperature and the value at 77 K are by Ziman's formula, which at 77 K lay 10 to 80% above the full Boltzmann equation in our tests.", "The wire is a square one along a, the best of three directions at right angles, whose walls scatter every electron diffusely. Wires in other directions may differ: in our two tests on cubic metals, they gave up to 7% more in NiAl, and about twice as much in ReO₃.", "The mean free path isn't scaled to the converged plasma energy, and its convergence with the mesh for the Fermi surface wasn't checked. With an eighth of the points on the mesh for the Fermi surface, the resistivity comes out 4% higher, and changes by up to 4% along single directions, and the wire's differs by 2%. The full mesh's density of states is within 3% of the converged one. The phonons' own mesh wasn't refined. The phonons were calculated directly at none of the wavevectors that would double the primitive cell, so an instability there could be missed.", "The remaining notes are on the crystal's structure and ground state.", "Learned potentials relaxed some other structures of this formula and put them higher, and DFT didn't calculate them, so one may still be lower."]}, "run_times": {"this_property": ["r²SCAN single point, 2 runs (6 atoms): 6 s (96 k-points) and 18 s (960 k-points) on 4 vCPUs (AMD EPYC).", "r²SCAN relaxation (6 atoms, 384 k-points, 4 steps): 18 s on 4 vCPUs (AMD EPYC).", "r²SCAN DFPT electron–phonon coupling with its ground state, Boltzmann resistivity and Eliashberg equations (6 atoms, 9×9×9 k-mesh, 3×3×3 q-mesh, 20×20×20 fine k- and q-mesh): 89 min on 60 vCPUs (Intel Xeon).", "Together these used 89 vCPU-hours."]}}